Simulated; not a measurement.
{"formula": "LaYPt2", "space_group": "Amm2", "property": "orbital make-up of the electronic states", "method": {"name": "r²SCAN, with Löwdin's projections of the states", "program": "our DFT code", "known_error": "In our tests on 61 crystals, our DFT code and VASP agreed within 0.05 eV on a centre and 1 point on a share nine times in ten, but another choice of orbitals often changes a share by 10 to 60% of itself, and typically moves a centre by 0.1 eV, or by 0.3 for an early metal's d and 0.7 for a metal's p."}, "notes": ["Our DFT code projects the states on free atoms' orbitals, made orthogonal by Löwdin's method, and our own script averages over energy, so counts and shares are approximate.", "A shell's centre is the mean energy of the middle 80% of its filled states, over all its element's atoms, and its marks are the means around their 10% and 90% points. Its count includes its share of the bonds, so a formally empty shell has one too.", "Energies are from the Fermi level, and states are counted down to −12 eV, or −17 for La 5d and Y 4d. A shell may have gaps between its marks, so its centre is a mean and needn't be a level. Weight in a distant band can pull a mark far out, and the centre too.", "Densities of states are of both spins, and are converged to about 5%, except beside narrow peaks and in dips. Those at the Fermi level are averaged over about 0.1 eV, so beside a steep edge they take in its tail.", "The rest of the states lies in shells that aren't named, such as most elements' outer s, or in no orbital, as between the atoms. Most metals' empty p shells aren't projected on, so their neighbours' counts and shares take in part of that weight.", "The d shells of La and Y are wide enough to take in part of the neighbours' states, so their weight in the filled states and at the Fermi level can be too high.", "The f shell of La is empty in the free atom, so its count is mixed in from other states, and its weight in the filled states and at the Fermi level depends much on the projection.", "These states are calculated without spin–orbit coupling, which would split Pt 5d."], "values": {"filled_shells": {"La 5d": {"electrons_per_atom": 2.2, "centre_eV": -2.88, "lower_mark_eV": -4.9, "upper_mark_eV": -0.3}, "La 4f": {"electrons_per_atom": 0.2, "centre_eV": -2.5, "lower_mark_eV": -4.3, "upper_mark_eV": -0.3}, "Y 4d": {"electrons_per_atom": 1.9, "centre_eV": -2.63, "lower_mark_eV": -4.9, "upper_mark_eV": -0.2}, "Pt 5d": {"electrons_per_atom": 9.0, "centre_eV": -3.39, "lower_mark_eV": -4.5, "upper_mark_eV": -2.3}}, "states_at_the_fermi_level_per_eV_per_atom": 0.64, "mean_states_per_eV_per_atom_in_ranges_from_the_fermi_level": {"−1.5 to 0 eV": 0.33, "−0.3 to 0 eV": 0.66, "0 to 0.3 eV": 0.68, "0 to 1.5 eV": 0.73}, "shares_at_the_fermi_level_percent": {"Y 4d": 31, "La 5d": 29, "Pt 5d": 9, "La 4f": 3, "the rest": 27}, "states_at_the_fermi_level_per_eV_per_atom_of_its_element": {"La 5d": 0.75, "La 4f": 0.086, "Y 4d": 0.8, "Pt 5d": 0.11}}, "structure": {"cell": {"a": 4.532, "b": 3.87, "c": 10.802}, "sites": [["La", "2a", 0, 0, 0], ["Y", "2b", 0.5, 0, 0.2737], ["Pt", "2a", 0, 0, 0.7284], ["Pt", "2b", 0.5, 0, 0.5513]], "relaxed_in": "r²SCAN", "starting_structure": "a calculated one from the Alexandria database"}, "ground_state": {"method": "r²SCAN", "program": "our DFT code", "energy_above_hull_meV_per_atom": 21, "magnetic_order": "none"}, "notes_on_the_results": {"notes": ["Within 1.5 eV of the Fermi level the density of states, per eV and atom and averaged over about 0.1 eV, is highest (0.89) at the upper end of that range. Within 1.5 eV of the Fermi level it is lowest (0.033) at the lower end of that range."]}, "run_times": {"this_property": ["Our DFT code, r²SCAN single point with density of states (4 atoms, 800 k-points, 4,860-point k-mesh for the density of states): 28 s on 16 vCPUs (AMD EPYC)."]}}